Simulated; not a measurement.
{"material": "amorphous Ta₇₅Ba₁₃Ge₁₂ oxide", "family": "optical oxide films and glasses", "design": {"base": "Ta", "second": "Ba", "second_percent": 13, "third": "Ge", "third_percent": 12, "fourth": null, "fourth_percent": 0}, "nominal_atomic_percent": {"Ba": 4.01, "Ge": 3.7, "O": 69.18, "Ta": 23.11}, "method": "One cell of this glass, which learned potentials quenched from the melt and DFT then relaxed. One cell's values scatter about the glass's. Springs kept the hot anions from pairing. So fast a quench leaves more disorder than a real glass has, and the composition may really crystallise or unmix. VASP then calculated the cells in r²SCAN+rVV10 at one k-point, without spin. A learned potential proposes how the ions follow a strain or a field, and directions in which it slides are pinned. That can leave one cell's modulus a fifth too high. The moduli are Voigt's averages, an upper bound. Neighbours are counted within 1.32 times the cation's usual distance to its three nearest anions, and their means are over the cations. The mean bond length averages each kind of bond's median. The formation energy is from the elements' crystals and molecules, with no correction. The electrons' responses are plain r²SCAN's. The spectrum is of independent electrons on a finer mesh, with the empty bands raised by HSE06's shift. Tauc's line is fitted where α is 30,000 to 200,000 per cm, and no gap is given where it ends well below the cells' lowest transitions. The index is at 633 nm, from ε∞ in a finite field, with that spectrum's dispersion.", "check_against_measurements": {"summary": "Against measurements on dense films and bulk glasses of oxides and oxynitrides, this method's mean error, and its root-mean-square error in a change, were: density 1% low and 5% (45 cases); Young's modulus 18% low and 21% (29 cases); index 1% high and 3% (34 cases); dielectric constant κ 3% low and 37% (76 cases); Tauc gap 13% low and 23% (31 cases, and 1 with no value). Over amorphous materials of all sorts, they were 1% high and 2% for 50 bond lengths, and 1% high and 13% for 53 coordination numbers. No formation energy or thermal conductivity was compared.", "properties": {"density": {"bar": "met", "least_change_taken_as_resolved": "12%"}, "Young's modulus": {"bar": "missed, with an error in a change of 21% (23% among films), against a bar of 11% and 64% for predicting no change", "least_change_taken_as_resolved": "26%"}, "refractive index": {"bar": "missed, with an error in a change of 4.1% among films, against a bar of 3.5% and 19% for predicting no change", "least_change_taken_as_resolved": "7%"}, "dielectric constant κ": {"bar": "missed, with an error in a change of 37% (45% among films), against a bar of 15% and 90% for predicting no change", "least_change_taken_as_resolved": "57%"}, "Tauc gap": {"bar": "missed, with an error in a change of 23%, against a bar of 9% and 39% for predicting no change", "least_change_taken_as_resolved": "26%"}, "mean bond length": {"bar": "missed, with an error in a change of 2.7% among films, against a bar of 2% and 22% for predicting no change", "least_change_taken_as_resolved": "4%"}, "mean coordination number": {"bar": "missed, with an error in a change of 13% (15% among films), against a bar of 10% and 69% for predicting no change", "least_change_taken_as_resolved": "17%"}}}, "atoms_in_the_cell": {"Ba": 4, "Ge": 4, "O": 72, "Ta": 24}, "density_g_per_cm3": 6.317, "youngs_modulus_gpa": 55.726, "mean_coordination": 5.656, "mean_bond_length_angstrom": 2.081, "formation_energy_ev_per_atom": -2.915, "static_dielectric_constant": 14.69, "refractive_index": 1.928, "tauc_gap_ev": 4.722, "bulk_modulus_gpa": 55.524, "shear_modulus_gpa": 20.907, "electronic_dielectric_constant": 3.583, "hse06_gap_between_levels_at_gamma_ev": 4.731, "failures": [], "structure_from_the_learned_potential": {"cubic_cell_side_angstrom": 11.904, "positions_angstrom": {"Ba": [[1.259, 8.286, 0.606], [6.858, 6.027, 4.724], [3.352, 0.212, 6.054], [9.386, 8.017, 2.426]], "Ge": [[10.652, 5.406, 6.169], [3.095, 5.45, 6.316], [3.616, 11.852, 2.244], [8.628, 2.298, 1.886]], "O": [[4.667, 3.839, 0.725], [3.16, 5.406, 11.457], [11.554, 6.318, 2.213], [2.511, 1.08, 1.457], [1.621, 7.694, 3.636], [11.039, 6.328, 4.759], [8.251, 9.966, 8.134], [10.035, 11.031, 10.739], [7.471, 7.114, 10.776], [8.392, 10.14, 0.848], [3.096, 6.318, 7.871], [11.371, 3.788, 6.274], [6.138, 9.019, 9.724], [10.86, 0.256, 8.076], [3.563, 7.942, 10.981], [10.883, 9.402, 8.593], [5.015, 9.063, 3.853], [6.668, 3.23, 6.385], [9.104, 0.939, 0.948], [2.135, 2.795, 10.935], [10.566, 1.255, 5.535], [8.703, 5.09, 8.966], [4.814, 11.62, 1.017], [9.721, 3.666, 1.851], [1.656, 5.524, 5.445], [1.587, 1.735, 3.771], [4.473, 6.452, 5.808], [7.585, 4.587, 11.576], [11.822, 2.796, 9.132], [2.641, 9.795, 5.147], [6.803, 11.054, 2.713], [10.018, 11.051, 2.905], [5.14, 5.221, 2.76], [4.235, 0.161, 3.807], [1.448, 5.082, 9.483], [7.72, 5.715, 2.364], [4.285, 4.065, 9.325], [0.919, 1.815, 6.459], [8.275, 0.534, 9.073], [7.018, 2.918, 1.682], [3.537, 7.517, 1.961], [0.585, 5.445, 11.89], [1.29, 7.675, 9.704], [7.645, 8.595, 4.251], [4.885, 1.601, 7.987], [0.273, 3.09, 0.818], [6.89, 2.868, 8.926], [5.538, 6.285, 0.428], [0.138, 4.052, 3.707], [6.826, 0.044, 11.178], [2.677, 10.256, 2.289], [4.909, 6.603, 9.515], [10.505, 4.283, 11.017], [5.819, 11.346, 8.658], [9.635, 6.202, 0.545], [11.212, 6.481, 7.471], [6.816, 7.805, 7.124], [11.007, 9.446, 0.977], [8.427, 1.751, 3.563], [4.988, 1.776, 10.667], [6.21, 5.23, 7.671], [11.116, 1.589, 3.152], [5.944, 10.434, 6.119], [8.221, 11.231, 5.052], [9.394, 2.656, 7.592], [3.707, 3.822, 6.509], [5.872, 9.136, 0.521], [2.241, 5.22, 2.534], [8.917, 5.092, 6.248], [4.562, 8.746, 7.752], [11.838, 0.186, 0.957], [10.306, 7.084, 10.12]], "Ta": [[2.917, 6.461, 9.874], [0.723, 1.582, 1.843], [9.583, 11.059, 8.953], [3.127, 8.993, 3.634], [3.95, 3.256, 10.994], [10.101, 11.043, 0.819], [0.131, 2.447, 4.68], [11.46, 7.681, 8.889], [6.553, 10.861, 0.806], [6.593, 4.745, 1.33], [8.761, 5.792, 10.725], [5.606, 7.829, 11.058], [6.617, 10.076, 4.344], [0.831, 5.946, 3.709], [6.414, 0.97, 9.521], [8.044, 3.926, 7.618], [9.465, 0.365, 4.204], [0.567, 3.935, 10.635], [5.184, 3.379, 7.665], [10.909, 4.895, 1.021], [11.238, 2.04, 7.547], [5.198, 6.978, 7.599], [6.348, 9.675, 7.865], [3.79, 5.748, 1.561]]}}, "structure_relaxed_by_dft": {"cubic_cell_side_angstrom": 11.853, "positions_angstrom": {"Ba": [[1.286, 8.268, 0.608], [6.802, 6.079, 4.694], [3.322, 0.228, 6.059], [9.339, 7.989, 2.441]], "Ge": [[10.588, 5.393, 6.124], [3.045, 5.433, 6.278], [3.647, 11.789, 2.244], [8.594, 2.264, 1.865]], "O": [[4.645, 3.792, 0.768], [3.156, 5.334, 11.427], [11.513, 6.34, 2.181], [2.558, 1.092, 1.456], [1.604, 7.668, 3.653], [10.949, 6.315, 4.704], [8.206, 9.936, 8.078], [10.012, 10.984, 10.68], [7.438, 7.096, 10.737], [8.381, 10.048, 0.82], [3.058, 6.287, 7.836], [11.32, 3.776, 6.221], [6.096, 8.998, 9.697], [10.85, 0.247, 8.017], [3.553, 7.873, 10.981], [10.851, 9.367, 8.522], [4.993, 9.004, 3.871], [6.626, 3.216, 6.339], [9.077, 0.911, 0.92], [2.118, 2.731, 10.879], [10.538, 1.273, 5.519], [8.652, 5.089, 8.912], [4.801, 11.535, 0.974], [9.676, 3.636, 1.851], [1.588, 5.461, 5.429], [1.629, 1.743, 3.749], [4.396, 6.466, 5.754], [7.542, 4.56, 11.519], [11.757, 2.777, 9.103], [2.596, 9.774, 5.161], [6.817, 11.053, 2.683], [9.967, 10.991, 2.883], [5.115, 5.188, 2.781], [4.325, 0.079, 3.804], [1.456, 5.029, 9.435], [7.697, 5.645, 2.371], [4.265, 4.056, 9.293], [0.945, 1.827, 6.42], [8.258, 0.55, 9.0], [6.968, 2.841, 1.645], [3.534, 7.487, 1.995], [0.581, 5.433, 11.823], [1.301, 7.635, 9.667], [7.599, 8.623, 4.261], [4.864, 1.584, 7.927], [0.275, 3.074, 0.785], [6.847, 2.885, 8.896], [5.516, 6.231, 0.431], [0.09, 4.034, 3.622], [6.85, 0.072, 11.137], [2.66, 10.231, 2.302], [4.878, 6.586, 9.468], [10.439, 4.259, 10.988], [5.778, 11.309, 8.657], [9.577, 6.177, 0.566], [11.172, 6.425, 7.438], [6.771, 7.797, 7.091], [10.985, 9.384, 0.988], [8.407, 1.738, 3.551], [4.966, 1.765, 10.625], [6.156, 5.223, 7.608], [11.109, 1.531, 3.135], [5.873, 10.441, 6.106], [8.167, 11.217, 5.068], [9.353, 2.655, 7.556], [3.666, 3.809, 6.472], [5.87, 9.07, 0.567], [2.208, 5.198, 2.515], [8.852, 5.079, 6.192], [4.511, 8.737, 7.724], [11.825, 0.173, 0.93], [10.263, 7.062, 10.086]], "Ta": [[2.892, 6.408, 9.835], [0.753, 1.573, 1.823], [9.564, 11.002, 8.889], [3.103, 8.962, 3.653], [3.919, 3.239, 10.969], [10.077, 10.981, 0.806], [0.153, 2.443, 4.651], [11.419, 7.646, 8.841], [6.563, 10.81, 0.795], [6.558, 4.684, 1.329], [8.73, 5.774, 10.683], [5.584, 7.796, 11.033], [6.556, 10.1, 4.332], [0.806, 5.928, 3.682], [6.417, 0.982, 9.491], [7.991, 3.92, 7.566], [9.439, 0.352, 4.2], [0.559, 3.89, 10.6], [5.144, 3.365, 7.625], [10.868, 4.877, 1.031], [11.187, 2.041, 7.496], [5.151, 6.96, 7.556], [6.295, 9.653, 7.839], [3.781, 5.713, 1.566]]}}, "run_times": ["melt and quench on the learned potential PET-MAD-S 1.6, 6 runs (97 to 104 atoms): 4,329 to 4,687 s each on 4 vCPUs (Intel Xeon).", "r²SCAN+rVV10 relaxation in VASP, 6 runs (97 to 104 atoms): 1,184 to 5,778 s each on 16 vCPUs (AMD EPYC, Intel Xeon).", "r²SCAN response to a field in VASP, 4 runs (97 to 104 atoms): 1,395 to 4,440 s each on 16 vCPUs (AMD EPYC, Intel Xeon).", "r²SCAN response to a field in VASP (again, by damped steps, as the Born charges had missed their sum rule), 2 runs (101 to 104 atoms): 2,124 to 7,135 s each on 16 vCPUs (AMD EPYC, Intel Xeon).", "r²SCAN+rVV10 force constants in VASP, 4 runs (97 to 104 atoms): 925 to 2,345 s each on 16 vCPUs (AMD EPYC, Intel Xeon).", "r²SCAN+rVV10 elastic constants in VASP, 6 runs (97 to 104 atoms): 1,489 to 9,621 s each on 16 vCPUs (AMD EPYC, Intel Xeon).", "HSE06 levels in VASP, 4 runs (97 to 104 atoms): 309 to 709 s each on 16 vCPUs (AMD EPYC).", "r²SCAN optical spectrum in VASP, 4 runs (97 to 104 atoms): 791 to 2,397 s each on 16 vCPUs (AMD EPYC, Intel Xeon)."]}